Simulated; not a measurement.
{"formula": "TlMoF4", "space_group": "C2/c", "property": "relaxed structure and formation energy", "method": {"name": "r²SCAN+U (U = 2.7 eV on Mo)", "program": "our DFT code", "known_error": "On oxides and halides with a U in our tests, it missed measured formation enthalpies by 0.03 eV per atom and volumes by 1% on average. Its competing phases and elements may have used any of our builds. Put on one zero, their energies agreed within 0.13 meV per atom in nine of ten, but about one magnetic run in fifty ended in another state."}, "notes": ["The values with spin–orbit coupling rest on a further run, with no atom moved and the spins started along c. All the others leave it out. In our tests on six compounds, our DFT code and VASP differed by 0.01 eV per atom on average in the coupling's effect on the formation energy.", "The hull is built from a list of measured and predicted phases of these elements, in the same method. Most of those were relaxed by a learned potential and then loosely by DFT, which in a few left the potential's cell as it was.", "The energies of the metals with a U, and of O₂, F₂ and Cl₂, each have a shift that is fitted to measured formation enthalpies.", "In our tests on fluorides of Cr and Co, the method favoured the metal's higher valence by about 0.2 eV per metal atom, which bears on the energy above the hull.", "A label such as F1 counts that element's sites, in the structure's order.", "The formation energy is relative to hcp Tl, Mo's fitted energy and F₂'s fitted energy.", "The gap in r²SCAN+U may be too narrow, but a U on Mo or W can also open a gap in a crystal that is really a metal.", "r²SCAN+U can choose the wrong magnetic order, or give one to a crystal that really has none."], "values": {"formation_energy_eV_per_atom": -2.547, "energy_above_hull_meV_per_atom": 0, "band_gap_eV": 3.69, "gap_is_direct": true, "least_direct_gap_eV": 3.69, "density_g_per_cm3": 6.33, "volume_Å3_per_atom": 16.46, "magnetic_order": "antiferromagnetic", "kind_of_order_is_decided_in_this_method": true, "net_moment_μB_per_formula_unit": 0.0, "formation_energy_with_spin_orbit_eV_per_atom": -2.515, "band_gap_with_spin_orbit_eV": 3.56, "dimensions_of_bonding": 3, "is_polar": false, "nearest_neighbours_Å": {"Mo–F": 2.04, "Tl–F": 2.57}, "neighbours": {"Tl": "4 F (2 at 2.57 and 2 at 2.72 Å) [TlF₄, all to one side, with angles of 72, 73, 80 and 145°; 2 more F at 3.19 Å]", "Mo": "6 F (2 at 2.04, 2 at 2.08 and 2 at 2.09 Å) [MoF₆ octahedron, angles 87 to 93°]", "F1": "1 Mo at 2.04 Å and 2 Tl at 2.57 and 2.72 Å", "F2": "2 Mo at 2.08 and 2.09 Å (138° apart)"}, "shortest_distances_of_other_pairs_Å": {"Tl–Tl": 3.73, "Mo–Mo": 3.89}, "lowest_mixture_of_other_formulas": [{"formula": "Tl2MoF5", "space_group": "C2/c", "share_of_atoms": 0.667, "formation_energy_eV_per_atom": -2.404, "structure_is_from": "Alexandria"}, {"formula": "MoF3", "space_group": "R-3c", "share_of_atoms": 0.333, "formation_energy_eV_per_atom": -2.795, "structure_is_from": "the Materials Project"}], "energy_above_that_mixture_meV_per_atom": -13}, "structure": {"cell": {"a": 13.751, "b": 5.278, "c": 5.716, "beta": 107.74}, "sites": [["Tl", "4e", 0, 0.2276, 0.25], ["Mo", "4c", 0.25, 0.25, 0], ["F", "8f", 0.1054, 0.3821, 0.9422], ["F", "8f", 0.2053, 0.0658, 0.6614]], "relaxed_in": "r²SCAN+U (U = 2.7 eV on Mo)", "before_relaxation": {"source": "a calculated one, made by putting other elements into a structure from the Materials Project or the Crystallography Open Database and relaxing it with the learned potential PET-OMat", "space_group": "C2/c", "cell": {"a": 14.095, "b": 5.432, "c": 5.895, "beta": 105.91}, "sites": [["Tl", "4e", 0, 0.2421, 0.25], ["Mo", "4c", 0.25, 0.25, 0], ["F", "8f", 0.1071, 0.3796, 0.9421], ["F", "8f", 0.2061, 0.0502, 0.6788]]}}, "notes_on_the_results": {"notes": ["DFT reaches this structure both by itself and after a learned potential has taken the relaxation's first steps. No distortion of lower symmetry was looked for, except any that an order of spins or orbitals brings, so the crystal may be unstable against one.", "Through its 4 F, Tl shares edges with 2 Tl, and corners with 4 Mo. Through its 6 F, Mo shares corners with 4 Tl and 4 Mo (Mo–F–Mo 138°).", "Another structure of this formula, one from our own calculations in space group Immm, lies 31 meV per atom above the crystal.", "Occupations of the d shells' natural orbitals, out of 1 for each spin, with U = 2.7 eV on Mo: Mo, majority 0.99, 0.98 × 2, 0.24, 0.21 and minority 0.21, 0.19, 0.09 × 2, 0.08.", "The band gap is direct, at the zone-boundary point k = (1, 0, 0). Here k is in the reciprocal axes of the conventional cell."]}, "run_times": {"relaxation_and_ground_state": ["Our DFT code, r²SCAN+U single point, 13 runs (spin-polarised): from 7 s (12 atoms, 48 k-points, light settings) to 49 s (24 atoms, 16 k-points, light settings) on 4 vCPUs, summing to 4.6 min.", "Our DFT code, r²SCAN+U relaxation, 3 runs (12 atoms, spin-polarised): from 33 s (48 k-points, 8 steps) to 71 s (200 k-points, 2 steps) on 4 vCPUs (Intel Xeon), summing to 2.5 min.", "Our DFT code, r²SCAN+U relaxation (12 atoms, 200 k-points, spin-polarised, 6 steps): 34 s on 16 vCPUs (AMD EPYC).", "Our DFT code, r²SCAN+U single point (12 atoms, 32 k-points, light settings): 6 s on 4 vCPUs (AMD EPYC 9R45).", "Our DFT code, r²SCAN+U single point with band energies, 3 runs (12 atoms, spin-polarised): from 22 s (32 k-points, bands at 16 k-points) to 72 s (200 k-points, bands at 148 k-points) on 4 vCPUs (Intel Xeon), summing to 2.6 min.", "Our DFT code, r²SCAN+U+SOC single point with band energies, 2 runs (12 atoms, 32 k-points): 39 s (bands at 16 k-points) and 55 s (with a search for the band edges over many further k-points) on 4 vCPUs (Intel Xeon 6975P-C).", "Together these used 55 vCPU-minutes."]}}